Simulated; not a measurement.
{"formula": "NiBr3", "space_group": "R-3", "property": "electric field gradients and quadrupole couplings", "method": {"name": "r²SCAN+U+rVV10 (U = 2.4 eV on Ni)", "program": "our DFT code", "known_error": "In our tests on 74 crystals, none a known magnet or with a U, 83 quadrupole couplings lay typically 10% from the measured ones, but small ones can be far off, and in four salts with nearly degenerate d orbitals Fe's Mössbauer splittings were mostly 1.6 to 3 times too large."}, "notes": ["The gradients are for atoms at rest. Vzz is the tensor's principal value of largest size. A coupling is the size of eQVzz/h, for the isotope's tabulated quadrupole moment Q (Stone, IAEA, INDC(NDS)-0833, 2021).", "The gradient at Ni is less sure than the known error says. In our repeats of gradients over 0.3 × 10²¹ V/m² that passed our other checks, our DFT code's and VASP's sizes differed by over a quarter at 17 of 48 sites of Ni and 12 of 44 of Ir, against 4% of all others.", "The gradients are those of the magnetic state, whose order, uneven filling of the orbitals or slight distortion can give a site a gradient or an asymmetry that the structure's symmetry forbids. Where it makes a site's atoms differ, the largest is given. An NQR line leaves out the hyperfine field of that order, which would split it.", "The remaining notes are on the crystal's structure and ground state.", "r²SCAN+U+rVV10 can choose the wrong magnetic order, or give one to a crystal that really has none."], "caution": "Some of these results are doubtful; see the notes after them.", "structure": {"cell": {"a": 6.159, "c": 18.452}, "sites": [["Ni", "6c", 0, 0, 0.1662], ["Br", "18f", 0.0019, 0.3508, 0.4213]], "relaxed_in": "r²SCAN+U+rVV10 (U = 2.4 eV on Ni)", "starting_structure": "a calculated one, made by putting other elements into a structure from the Materials Project or the Crystallography Open Database and relaxing it with the learned potential PET-OMat"}, "values": {"sites": {"Ni": {"Vzz_1e21_V_per_m2": 0.42, "asymmetry": 0.0, "isotope": "61Ni", "quadrupole_coupling_size_MHz": 1.63, "highest_NQR_line_MHz": 0.815}, "Br": {"Vzz_1e21_V_per_m2": -31.8, "asymmetry": 0.74, "Vzz_axis": "at 82° to its shortest bond (to Ni)", "isotope": "79Br", "quadrupole_coupling_size_MHz": 238, "highest_NQR_line_MHz": 129}}}, "ground_state": {"method": "r²SCAN+U+rVV10", "program": "our DFT code", "energy_above_hull_meV_per_atom": 163, "magnetic_order": "ferromagnetic", "kind_of_order_is_decided_in_this_method": false}, "notes_on_the_results": {"notes": ["By Löwdin's projections, Br's p orbital along the axis of Vzz holds 1.93 electrons, and the two across it 1.69 each on average. These counts move charge from anions to cations, so they compare only between sites with like neighbours, and to about 0.03 electron. In our tests such counts followed large changes of a gradient, but not always those of about 10%.", "At Ni, a coarser mesh of k-points may change the gradient by up to a quarter, or by 0.04 × 10²¹ V/m² where it is small.", "The remaining notes are on the crystal's structure and ground state.", "The magnetic order is undecided, since the lowest states are too close to rank with confidence.", "The electrons with a U may settle in several states, and this is the lowest that a search found in this cell.", "The crystal comes out as a metal with its U, which suits insulators: a U favours moments, and an order of charges or orbitals that would open a gap can be missed."]}, "run_times": {"this_property": ["Our DFT code, r²SCAN+U+rVV10 single point with electric field gradients, 2 runs (8 atoms, spin-polarised): 98 s (13×13×13 k-mesh) and 1.7 min (11×11×11 k-mesh) on 16 vCPUs (Intel Xeon).", "Our DFT code, r²SCAN+U+rVV10 single point (8 atoms, 8×8×8 k-mesh, spin-polarised): 56 s on 16 vCPUs (Intel Xeon).", "Together these used 68 vCPU-minutes."]}}